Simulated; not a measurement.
{"formula": "Nb6MnRh", "space_group": "Pm-3", "property": "surface energy and work function", "of": {"face": "(1 1 0)", "terminations": ["2 Nb, with 2 Nb at 0.91 Å and MnRh at 1.82 Å beneath it as cut", "2 Nb, with MnRh at 0.91 Å beneath it as cut"]}, "method": {"name": "r²SCAN on a slab", "program": "dft", "known_error": "In our r²SCAN tests on four faces of Fe and Ni, work functions were 0.25 to 1.0 eV too low, and Fe's mean surface energy matched measurement; other magnets' are untested."}, "notes": ["The slab was started in the crystal's magnetic order, and no other was tried at the face.", "The surface stress is rough: in our test on one face of a metal, it went from 0.8 to 1.9 N/m with the mesh and the thickness.", "The moments are sizes, for each element's outermost atoms, however deep those lie. Each is within a sphere whose radius is about 0.4 of its atom's shortest bond, so a change in that bond at the face changes the value by that alone.", "The cut breaks 37.3 Nb–Nb (2.57 to 3.16 Å), 10.7 Nb–Mn (2.88 Å) and 10.7 Nb–Rh (2.88 Å) bonds per nm², for the two new faces together.", "The slab's two sides differ, so its energy and stress are their means, and any pair of numbers is in the order of the terminations.", "The slab is bare and stoichiometric. A learned potential (PET-OMat) chose its cut and starting positions, from which r²SCAN relaxed it, with its middle held. A reconstruction may have been missed, and no other thickness was tried.", "The remaining notes are on the crystal's structure and ground state.", "r²SCAN can give a metal moments that are too large, or that the real one lacks, and can choose the wrong order."], "structure": {"cell": {"a": 5.153}, "sites": [["Nb", "6f", 0.2506, 0, 0.5], ["Mn", "1a", 0, 0, 0], ["Rh", "1b", 0.5, 0.5, 0.5]], "relaxed_in": "r²SCAN", "starting_structure": "a calculated one, made by putting other elements into a structure from the Materials Project or the Crystallography Open Database and relaxing it with the learned potential PET-OMat", "slab": {"atoms": 48, "thickness_A": 10.9, "surface_cell": {"a": 7.29, "b": 10.31, "gamma": 90.0}}}, "values": {"mean_surface_energy_J_per_m2": 2.73, "work_function_eV": [4.02, 3.74], "mean_tensile_surface_stress_averaged_over_directions_N_per_m": 1.8, "outer_atoms_move_out_from_slab_middle_A": [{"Nb": -0.29}, {"Nb": -0.18}], "moment_within_spheres_of_topmost_atoms_μB": [{"Mn": 3.13}, {"Mn": 3.55}], "their_moment_within_spheres_in_the_crystal_μB": [{"Mn": 3.31}, {"Mn": 3.31}]}, "ground_state": {"method": "r²SCAN", "program": "dft", "energy_above_hull_meV_per_atom": 4, "magnetic_order": "antiferromagnetic"}, "notes_on_the_results": {"notes": ["Another cut of this face gives 2.8 J/m²."]}, "run_times": {"this_property": ["The learned potential PET-OMat, first guess at the structure, which DFT may not use (16 atoms): 10 s on 4 vCPUs (AMD EPYC).", "The learned potential PET-OMat, screening and relaxations of candidate slabs, 4 runs (at most 96 atoms): from 41 s (1 face) to 3.9 min (7 faces) on 16 vCPUs, summing to 6.4 min.", "r²SCAN relaxation in a fixed cell, 5 runs (spin-polarised, cell with vacuum): from 7.1 min (48 atoms, 20 k-points, 8 steps) to 31 min (48 atoms, 20 k-points, 20 steps) on 16 vCPUs (Intel Xeon), summing to 73 min.", "r²SCAN single point, 9 runs (spin-polarised): from 96 s (16 atoms, 832 k-points) to 21 min (64 atoms, 32 k-points, cell with vacuum) on 16 vCPUs (Intel Xeon), summing to 81 min.", "Together these used 43 vCPU-hours.", "These runs were for 5 cuts of its faces together."]}}